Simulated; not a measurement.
{"formula": "BaMoO4", "space_group": "I4_1/a", "property": "how the gap and the moments change with volume and pressure", "method": {"name": "a calculation under pressure, starting from the crystal as relaxed in revPBE+D3", "program": "our DFT code", "run_in": "revPBE+D3", "as_run": ["Our DFT code calculated the response to pressure, in revPBE+D3."], "in_general": "The crystal is held at 2% less and more volume, or 1% if its gap is narrow, with its shape and atoms relaxed, in the ground state's own method and magnetic order. The gap is that method's own, and not a hybrid's. No slope counts where the two sides differ widely, as when another band edge or spin state takes over. Our DFT code or VASP gives each cell's forces, stress, moments and levels. Our DFT code relaxes the atoms, and our own scripts do so for VASP, whose stress they correct for its cutoff. They also choose the cells and take differences."}, "structure": {"origin_choice": 2, "cell": {"a": 5.634, "c": 12.838}, "sites": [["Ba", "4a", 0, 0.25, 0.125], ["Mo", "4b", 0, 0.25, 0.625], ["O", "16f", 0.1202, 0.0164, 0.7024]], "relaxed_in": "revPBE+D3", "starting_structure": "a measured one from the Crystallography Open Database"}, "values": {"gap's_slope_with_the_logarithm_of_the_volume_in_eV": -0.06, "gap's_slope_with_pressure_in_meV_per_GPa": 1.1, "least_direct_gap's_slope_with_the_logarithm_of_the_volume_in_eV": -0.06, "growth_of_the_moments_for_1%_more_volume_in_%": null, "bulk_modulus_under_hydrostatic_pressure_in_GPa": 57}, "notes_on_the_results": {"notes": ["Our DFT code calculated the response to pressure, in revPBE+D3.", "Under pressure: with 2% less and more volume (steps of 0.02 in ln V), and the shape and atoms relaxed, the pressure changes by +1.18 and −1.08 GPa, which is a bulk modulus of 56.6 GPa. Each 1% of volume changes a by 0.29% and c by 0.42%.", "The revPBE+D3 gap changes by +1 meV when squeezed and by −1 meV when stretched, so dE/d ln V is −0.06 eV and dE/dP is 1.1 meV per GPa.", "The gap stays direct, so the least direct gap has the same slope."]}, "run_times": {"this_calculation": ["Our DFT code, revPBE+D3 relaxation in a fixed cell, 5 runs (12 atoms, 200 k-points): from 2 s (1 step) to 14 s (4 steps) on 16 vCPUs (Intel Xeon), summing to 38 s.", "Our DFT code, revPBE+D3 single point with band energies, 3 runs (12 atoms, 4×4×4 k-mesh, bands at 44 k-points): 9 to 14 s each on 4 vCPUs (Intel Xeon), summing to 37 s.", "Together these used 13 vCPU-minutes."]}}